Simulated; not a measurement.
{"formula": "Li3NiCo2O6", "space_group": "C2/m", "property": "band gap", "method": {"name": "HSE06, without phonons or spin–orbit coupling", "program": "dft", "known_error": "In our tests on 44 magnetic insulators of 3d metals, HSE06 missed the measured gap, mostly an edge of absorption, by 0.7 eV on average, and was usually too wide."}, "notes": ["The least direct gap is taken within one spin.", "If this gap lies between the filled and the empty d levels of Co, HSE06 may overstate it, since in pyrite it sets such levels over 1 eV farther apart than GW does (Zhang and Jiang, 2021, Front. Chem. 9, 747972).", "HSE06's band edges were sought on its k-mesh, at points where the ground state's bands lie at or near their edges, and where its own levels pointed to a narrower gap. So a place that symmetry doesn't fix is usually taken from those bands, and is only rough.", "HSE06 can hold up moments and open a false gap in a compound that is really a metal, as many with one d electron or a mixed valence are.", "Coordinates of k are in the reciprocal axes of the conventional cell.", "The remaining notes are on the crystal's structure and ground state.", "r²SCAN+U can choose the wrong magnetic order, or give one to a crystal that really has none."], "caution": "The crystal's structure or ground state is in some doubt; see the notes after the results.", "structure": {"cell": {"a": 12.619, "b": 2.8, "c": 5.675, "beta": 103.72}, "sites": [["Li", "2c", 0, 0, 0.5], ["Li", "4i", 0.328, 0, 0.159], ["Ni", "2a", 0, 0, 0], ["Co", "4i", 0.3308, 0, 0.6679], ["O", "4i", 0.1672, 0, 0.1028], ["O", "4i", 0.1741, 0, 0.5658], ["O", "4i", 0.4877, 0, 0.7648]], "relaxed_in": "r²SCAN+U (U = 2.4 eV on Ni and 2.3 eV on Co)", "starting_structure": "a calculated one from the Materials Project"}, "values": {"band_gap_eV": 1.71, "gap_type": "indirect", "valence_top_at": "near k = (1, 0.08, −0.5)", "conduction_bottom_at": "near k = (0, 0.29, 0.5)", "least_direct_gap_eV": 1.87, "least_direct_gap_at": "near k = (1, 0.25, −0.5)", "sizes_of_the_largest_moments_within_atomic_spheres_μB": {"Ni": 0.87}}, "ground_state": {"method": "r²SCAN+U", "program": "dft", "energy_above_hull_meV_per_atom": 12, "band_gap_eV": 0.17, "magnetic_order": "ferromagnetic", "kind_of_order_is_decided_in_this_method": false}, "notes_on_the_results": {"notes": ["Both edges belong to the majority spin.", "The remaining notes are on the crystal's structure and ground state.", "The crystal's relaxation began in space group C2/m with 24 atoms in the primitive cell, and ended within 0.03 Å of a smaller cell in that group.", "Another structure of this formula, one from the Materials Project in space group P-1, lies 7 meV per atom below the crystal.", "The magnetic order is undecided, since the lowest states are too close to rank with confidence.", "The gap depends on the order: in r²SCAN+U and on the same k-points, another state, with opposed spins and no net moment, has a gap that is 0.30 eV wider."]}, "run_times": {"this_property": ["HSE06 single point with band energies, 3 runs (12 atoms, 80 k-points, spin-polarised): from 34 s (bands at 8 k-points) to 58 s (bands at 15 k-points) on 16 vCPUs (Intel Xeon), summing to 2.4 min."]}}